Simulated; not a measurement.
{"formula": "Ba3Ni2Zn4", "space_group": "C2/m", "property": "orbital make-up of the electronic states", "method": {"name": "r²SCAN, with Löwdin's projections of the states", "program": "our DFT code", "known_error": "In our tests on 61 crystals, our DFT code and VASP agreed within 0.05 eV on a centre and 1 point on a share nine times in ten, but another choice of orbitals often changes a share by 10 to 60% of itself, and typically moves a centre by 0.1 eV, or by 0.3 for an early metal's d and 0.7 for a metal's p."}, "notes": ["Our DFT code projects the states on free atoms' orbitals, made orthogonal by Löwdin's method, and our own script averages over energy, so counts and shares are approximate.", "A shell's centre is the mean energy of the middle 80% of its filled states, over all its element's atoms, and its marks are the means around their 10% and 90% points. Its count includes its share of the bonds, so a formally empty shell has one too.", "In our tests against measurement (in arXiv:1505.05245 and arXiv:2007.11150), r²SCAN put the d states of Zn and Cd 1.6 to 3.2 eV too high.", "Energies are from the Fermi level, and states are counted down to −12 eV, or −17 for Ba 5p and Zn 3d. A shell may have gaps between its marks, so its centre is a mean and needn't be a level. Weight in a distant band can pull a mark far out, and the centre too.", "Densities of states are of both spins, and are converged to about 5%, except beside narrow peaks and in dips. Those at the Fermi level are averaged over about 0.1 eV, so beside a steep edge they take in its tail.", "The rest of the states lies in shells that aren't named, such as most elements' outer s, or in no orbital, as between the atoms. Most metals' empty p shells aren't projected on, so their neighbours' counts and shares take in part of that weight.", "The empty d shell of Ba is projected on for the shares, and not for the counts.", "The d shell of Ba is wide enough to take in part of the neighbours' states, so its weight at the Fermi level can be too high.", "These states are calculated without spin–orbit coupling, which would split Ba 5p."], "values": {"filled_shells": {"Ba 5p": {"electrons_per_atom": 6.0, "centre_eV": -13.98, "lower_mark_eV": -14.4, "upper_mark_eV": -13.7}, "Ni 3d": {"electrons_per_atom": 9.1, "centre_eV": -1.36, "lower_mark_eV": -2.0, "upper_mark_eV": -0.9}, "Zn 3d": {"electrons_per_atom": 10.0, "centre_eV": -7.32, "lower_mark_eV": -7.6, "upper_mark_eV": -7.1}}, "states_at_the_fermi_level_per_eV_per_atom": 0.69, "mean_states_per_eV_per_atom_in_ranges_from_the_fermi_level": {"−1.5 to 0 eV": 1.35, "−0.3 to 0 eV": 0.66, "0 to 0.3 eV": 0.68, "0 to 1.5 eV": 0.78}, "shares_at_the_fermi_level_percent": {"Ba 5d": 46, "Ni 3d": 17, "Zn 3d": 1, "the rest": 37}, "states_at_the_fermi_level_per_eV_per_atom_of_its_element": {"Ba 5d": 0.96, "Ni 3d": 0.51, "Zn 3d": 0.009}}, "structure": {"cell": {"a": 11.746, "b": 4.262, "c": 9.642, "beta": 109.96}, "sites": [["Ba", "2a", 0, 0, 0], ["Ba", "4i", 0.4018, 0, 0.3147], ["Ni", "4i", 0.3123, 0, 0.6953], ["Zn", "4i", 0.1759, 0, 0.4319], ["Zn", "4i", 0.2713, 0, 0.9292]], "relaxed_in": "r²SCAN", "starting_structure": "a calculated one from the Alexandria database"}, "ground_state": {"method": "r²SCAN", "program": "our DFT code", "energy_above_hull_meV_per_atom": 106, "magnetic_order": "none"}, "notes_on_the_results": {"notes": ["Within 1.5 eV of the Fermi level the density of states, per eV and atom and averaged over about 0.1 eV, is highest (3.54) at −1.30 eV. It stays above half of that from −1.58 to −1.07 eV, which reaches beyond those 1.5 eV. Within 1.5 eV of the Fermi level it is lowest (0.50) at −0.55 eV."]}, "run_times": {"this_property": ["Our DFT code, r²SCAN single point with density of states, 2 runs (9 atoms, 324 k-points, 2,312-point k-mesh for the density of states): 61 to 79 s each on 16 vCPUs.", "Of these, the runs added for the analysis of the shells (methods run: r²SCAN) used 21 vCPU-minutes.", "Of these, the runs added for the analysis of the Fermi level (methods run: r²SCAN) used 16 vCPU-minutes.", "A calculation may also rest on runs that weren't added for it."]}}